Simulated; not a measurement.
{"material": "monolayer phosphorene on W(100)", "family": "contacts to monolayer semiconductors", "design": {"channel": "phosphorene", "contact": "W", "face": "(100)"}, "system": "monolayer phosphorene on W(100)", "channel": "phosphorene", "contact": "W", "contact_structure": "bcc", "contact_face": "(100)", "method": "One unstrained sheet on a slab of the contact, relaxed in r²SCAN+rVV10 by our DFT code, with 0.1 eV of Gaussian smearing, from a structure that the learned potential PET-MAD had chosen and relaxed. The free sheet's HSE06 band edges, with spin–orbit shifts from r²SCAN in VASP, are placed by the electrostatic potential at the sheet's innermost atoms. The values are the cells' weighted mean.", "check_against_measurements": {"summary": "Against published spectra of 18 monolayers on clean conductors (such as those of Bruix et al.), hole barriers were 0.20 eV off (root mean square, and 0.64 at worst), and the change from one channel to another 0.13 eV off, while three monolayer transistors' electron barriers (Xing et al. and Liu et al.) were 0.16 to 0.63 eV under the calculated ones. The change from one contact to another is much less sure: in those spectra it was 0.23 eV off, no better than predicting no change (0.20), and in devices, mostly of thicker flakes that were calculated as one sheet, it was 0.34 eV off against 0.42, a gain that rests on one laboratory's series, with only 5 of 14 large calculated changes measured at half their size or more. One more measured contact gave no result, as its relaxation didn't settle. A later comparison, with one spectrum each of MoSSe, WSSe, PtTe₂, phosphorene, arsenene and PbI₂ (such as that of Sakano et al.), was worse: their hole barriers were 0.38 eV off (0.73 for phosphorene), and a change of channel 0.41 eV, against 0.73 for predicting none. Beyond those, only the dichalcogenides of Mo and W, PtSe₂, InSe and GaSe were compared. The other properties, the metallic compounds and most of the other contacts weren't.", "properties": {"electron barrier": {"bar": "missed, with an error of 0.23 eV in a change of contact in spectra, against 0.20 for predicting no change, though it met the bar in devices and, over all the spectra, for a change of channel", "least_change_taken_as_resolved": "0.45 eV"}, "hole barrier": {"bar": "missed, with an error of 0.23 eV in a change of contact in spectra, against 0.20 for predicting no change, though it met the bar in devices and, over all the spectra, for a change of channel", "least_change_taken_as_resolved": "0.45 eV"}}, "failed": {"a barrier's change between two contacts, against spectra": "an error in a change of 0.23 eV, against a bar of 0.40 and 0.20 for predicting no change, though it beat that against devices"}}, "limits": "This is an ideal, clean and static contact to an undoped sheet, unlike a metal that is evaporated straight onto one. The free sheet's edges are moved rigidly, which leaves out the contact's screening of the gap and the mixing of their states. Barriers read from transistors can be far lower. Only pure Fe, Co and Ni have spin, and no charge density wave is looked for, though a contact's free top layer can relax into one. The sheet can shift one thin slab's work function by up to about 0.3 eV.", "caution": "Some of these results are doubtful; see the notes after them.", "definitions": "The electron barrier is the sheet's conduction edge less the Fermi level, and the hole barrier the Fermi level less its valence edge. The spacing is between the two facing planes of atoms. The work of separation parts the two without letting either relax.", "free_sheet": {"structure": "black phosphorus", "lattice_A": [3.287, 4.587], "ionisation_energy_eV": 5.432, "electron_affinity_eV": 3.915}, "values": {"electron_barrier_eV": 0.736, "hole_barrier_eV": 0.781, "work_function_of_slab_underside_eV": 4.2, "vacuum_level_change_on_adding_sheet_eV": 0.257, "rigid_work_of_separation_J_per_m2": 7.048, "spacing_between_outer_planes_A": 1.565}, "cells": [{"contact_thickness": "6 planes", "contact_strains": [0.0259, -0.0198], "area_A2": 60.3, "weight": 0.5, "values": {"electron_barrier_eV": 0.709, "hole_barrier_eV": 0.808, "work_function_of_slab_underside_eV": 4.192, "vacuum_level_change_on_adding_sheet_eV": 0.244, "rigid_work_of_separation_J_per_m2": 7.031, "spacing_between_outer_planes_A": 1.565}, "largest_force_eV_per_A": 0.038, "structure_from_learned_potential": {"cell_A": [[0.0, 4.587, 0.0], [-13.147, 0.0, 0.0], [0.0, 0.0, 25.797]], "symbols": ["P", "P", "P", "P", "P", "P", "P", "P", "P", "P", "P", "P", "P", "P", "P", "P", "W", "W", "W", "W", "W", "W", "W", "W", "W", "W", "W", "W", "W", "W", "W", "W", "W", "W", "W", "W", "W", "W", "W", "W", "W", "W", "W", "W", "W", "W", "W", "W", "W", "W", "W", "W"], "positions_A": [[-15.673, 1.356, 18.638], [-14.065, 2.909, 18.649], [-14.32, 3.5, 16.554], [-15.578, 5.235, 16.472], [-12.225, 1.679, 18.652], [-10.619, 3.235, 18.629], [-10.718, 3.946, 16.466], [-11.978, 5.681, 16.552], [-9.052, 1.761, 18.217], [-7.4, 3.067, 18.792], [-7.263, 3.792, 16.705], [-8.863, 6.526, 15.874], [-5.742, 1.525, 18.797], [-4.09, 2.829, 18.217], [-4.282, 2.651, 15.87], [-5.88, 5.383, 16.708], [-2.164, 2.324, 14.728], [0.001, 0.004, 14.75], [-6.572, 2.295, 14.905], [-4.333, 0.225, 14.878], [-10.978, 2.268, 14.728], [-8.809, -0.217, 14.876], [0.001, 2.294, 13.152], [-10.973, -0.044, 13.171], [-4.378, 2.376, 13.149], [-2.173, 0.047, 13.171], [-8.768, 2.214, 13.149], [-6.573, 0.001, 13.192], [-10.956, 2.293, 11.598], [-8.764, 0.0, 11.598], [-2.191, 2.293, 11.598], [-13.147, 0.0, 11.598], [-6.573, 2.293, 11.598], [-4.382, 0.0, 11.598], [-8.764, 2.293, 10.047], [-6.573, 0.0, 10.047], [-13.147, 2.293, 10.047], [-10.956, 0.0, 10.047], [-4.382, 2.293, 10.047], [-2.191, 0.0, 10.047], [-6.573, 2.293, 8.394], [-4.382, 0.0, 8.394], [-10.956, 2.293, 8.394], [-8.764, 0.0, 8.394], [-2.191, 2.293, 8.394], [0.0, 0.0, 8.394], [-4.382, 2.293, 7.0], [-2.191, 0.0, 7.0], [-8.764, 2.293, 7.0], [-6.573, 0.0, 7.0], [-13.147, 2.293, 7.0], [-10.956, 0.0, 7.0]]}, "structure_after_dft": {"cell_A": [[0.0, 4.587, 0.0], [-13.147, 0.0, 0.0], [0.0, 0.0, 25.797]], "symbols": ["P", "P", "P", "P", "P", "P", "P", "P", "P", "P", "P", "P", "P", "P", "P", "P", "W", "W", "W", "W", "W", "W", "W", "W", "W", "W", "W", "W", "W", "W", "W", "W", "W", "W", "W", "W", "W", "W", "W", "W", "W", "W", "W", "W", "W", "W", "W", "W", "W", "W", "W", "W"], "positions_A": [[-15.66, 1.357, 18.589], [-14.067, 2.914, 18.615], [-14.289, 3.462, 16.512], [-15.549, 5.183, 16.404], [-12.225, 1.675, 18.615], [-10.631, 3.231, 18.589], [-10.743, 3.992, 16.403], [-12.003, 5.714, 16.512], [-9.056, 1.754, 18.199], [-7.384, 3.061, 18.749], [-7.274, 3.798, 16.659], [-8.866, 6.549, 15.858], [-5.761, 1.527, 18.749], [-4.089, 2.834, 18.199], [-4.279, 2.626, 15.858], [-5.872, 5.377, 16.659], [-2.179, 2.312, 14.71], [0.001, 0.001, 14.714], [-6.573, 2.294, 14.892], [-4.349, 0.176, 14.866], [-10.967, 2.275, 14.71], [-8.796, -0.175, 14.866], [0.0, 2.294, 13.15], [-10.972, -0.032, 13.168], [-4.385, 2.351, 13.138], [-2.174, 0.033, 13.168], [-8.76, 2.236, 13.138], [-6.573, 0.0, 13.182], [-10.956, 2.293, 11.601], [-8.764, 0.0, 11.601], [-2.191, 2.293, 11.601], [-13.147, 0.0, 11.601], [-6.573, 2.293, 11.601], [-4.382, 0.0, 11.601], [-8.764, 2.293, 10.053], [-6.573, 0.0, 10.053], [-13.147, 2.293, 10.053], [-10.956, 0.0, 10.053], [-4.382, 2.293, 10.053], [-2.191, 0.0, 10.053], [-6.573, 2.293, 8.433], [-4.382, 0.0, 8.433], [-10.956, 2.293, 8.433], [-8.764, 0.0, 8.433], [-2.191, 2.293, 8.433], [0.0, 0.0, 8.433], [-4.382, 2.293, 7.042], [-2.191, 0.0, 7.042], [-8.764, 2.293, 7.042], [-6.573, 0.0, 7.042], [-13.147, 2.293, 7.042], [-10.956, 0.0, 7.042]]}}, {"contact_thickness": "7 planes", "contact_strains": [0.0259, -0.0198], "area_A2": 60.3, "weight": 0.5, "values": {"electron_barrier_eV": 0.763, "hole_barrier_eV": 0.754, "work_function_of_slab_underside_eV": 4.208, "vacuum_level_change_on_adding_sheet_eV": 0.269, "rigid_work_of_separation_J_per_m2": 7.065, "spacing_between_outer_planes_A": 1.565}, "largest_force_eV_per_A": 0.022, "structure_from_learned_potential": {"cell_A": [[0.0, 4.587, 0.0], [-13.147, 0.0, 0.0], [0.0, 0.0, 27.38]], "symbols": ["P", "P", "P", "P", "P", "P", "P", "P", "P", "P", "P", "P", "P", "P", "P", "P", "W", "W", "W", "W", "W", "W", "W", "W", "W", "W", "W", "W", "W", "W", "W", "W", "W", "W", "W", "W", "W", "W", "W", "W", "W", "W", "W", "W", "W", "W", "W", "W", "W", "W", "W", "W", "W", "W", "W", "W", "W", "W"], "positions_A": [[-15.668, 1.352, 20.216], [-14.062, 2.906, 20.232], [-14.315, 3.494, 18.135], [-15.572, 5.231, 18.049], [-12.221, 1.677, 20.238], [-10.614, 3.232, 20.218], [-10.714, 3.944, 18.056], [-11.973, 5.68, 18.138], [-9.047, 1.76, 19.802], [-7.395, 3.067, 20.377], [-7.259, 3.791, 18.288], [-8.862, 6.524, 17.458], [-5.737, 1.526, 20.38], [-4.085, 2.827, 19.795], [-4.28, 2.651, 17.451], [-5.879, 5.384, 18.29], [-2.161, 2.321, 16.313], [-0.0, 0.007, 16.34], [-6.571, 2.294, 16.491], [-4.329, 0.23, 16.468], [-10.979, 2.272, 16.317], [-8.81, -0.224, 16.47], [0.002, 2.297, 14.724], [-10.972, -0.04, 14.743], [-4.376, 2.372, 14.721], [-2.172, 0.046, 14.741], [-8.769, 2.22, 14.723], [-6.572, 0.002, 14.76], [-10.956, 2.293, 13.202], [-8.764, 0.0, 13.202], [-2.191, 2.293, 13.202], [-13.147, 0.0, 13.202], [-6.573, 2.293, 13.202], [-4.382, 0.0, 13.202], [-8.764, 2.293, 11.588], [-6.573, 0.0, 11.588], [-13.147, 2.293, 11.588], [-10.956, 0.0, 11.588], [-4.382, 2.293, 11.588], [-2.191, 0.0, 11.588], [-6.573, 2.293, 10.051], [-4.382, 0.0, 10.051], [-10.956, 2.293, 10.051], [-8.764, 0.0, 10.051], [-2.191, 2.293, 10.051], [0.0, 0.0, 10.051], [-4.382, 2.293, 8.39], [-2.191, 0.0, 8.39], [-8.764, 2.293, 8.39], [-6.573, 0.0, 8.39], [-13.147, 2.293, 8.39], [-10.956, 0.0, 8.39], [-2.191, 2.293, 7.0], [0.0, 0.0, 7.0], [-6.573, 2.293, 7.0], [-4.382, 0.0, 7.0], [-10.956, 2.293, 7.0], [-8.764, 0.0, 7.0]]}, "structure_after_dft": {"cell_A": [[0.0, 4.587, 0.0], [-13.147, 0.0, 0.0], [0.0, 0.0, 27.38]], "symbols": ["P", "P", "P", "P", "P", "P", "P", "P", "P", "P", "P", "P", "P", "P", "P", "P", "W", "W", "W", "W", "W", "W", "W", "W", "W", "W", "W", "W", "W", "W", "W", "W", "W", "W", "W", "W", "W", "W", "W", "W", "W", "W", "W", "W", "W", "W", "W", "W", "W", "W", "W", "W", "W", "W", "W", "W", "W", "W"], "positions_A": [[-15.659, 1.362, 20.178], [-14.062, 2.916, 20.202], [-14.296, 3.463, 18.102], [-15.554, 5.186, 18.009], [-12.227, 1.67, 20.202], [-10.629, 3.222, 20.181], [-10.734, 3.986, 18.012], [-11.994, 5.708, 18.102], [-9.054, 1.741, 19.794], [-7.384, 3.057, 20.337], [-7.27, 3.794, 18.248], [-8.865, 6.535, 17.453], [-5.758, 1.528, 20.337], [-4.089, 2.844, 19.792], [-4.28, 2.637, 17.452], [-5.874, 5.378, 18.248], [-2.182, 2.307, 16.302], [-0.001, 0.002, 16.31], [-6.573, 2.293, 16.487], [-4.339, 0.199, 16.464], [-10.964, 2.281, 16.303], [-8.806, -0.199, 16.466], [0.0, 2.294, 14.72], [-10.972, -0.031, 14.733], [-4.384, 2.351, 14.702], [-2.174, 0.031, 14.732], [-8.763, 2.235, 14.702], [-6.573, -0.0, 14.748], [-10.956, 2.293, 13.188], [-8.764, 0.0, 13.188], [-2.191, 2.293, 13.188], [-13.147, 0.0, 13.188], [-6.573, 2.293, 13.188], [-4.382, 0.0, 13.188], [-8.764, 2.293, 11.602], [-6.573, 0.0, 11.602], [-13.147, 2.293, 11.602], [-10.956, 0.0, 11.602], [-4.382, 2.293, 11.602], [-2.191, 0.0, 11.602], [-6.573, 2.293, 10.053], [-4.382, 0.0, 10.053], [-10.956, 2.293, 10.053], [-8.764, 0.0, 10.053], [-2.191, 2.293, 10.053], [0.0, 0.0, 10.053], [-4.382, 2.293, 8.428], [-2.191, 0.0, 8.428], [-8.764, 2.293, 8.428], [-6.573, 0.0, 8.428], [-13.147, 2.293, 8.428], [-10.956, 0.0, 8.428], [-2.191, 2.293, 7.037], [0.0, 0.0, 7.037], [-6.573, 2.293, 7.037], [-4.382, 0.0, 7.037], [-10.956, 2.293, 7.037], [-8.764, 0.0, 7.037]]}}], "notes_on_the_results": {"notes": ["in the first cell, the atoms of the sheet's lowest plane lie from 1.07 to 1.87 Å over the contact's top plane, and the barriers are means over places that differ by up to 0.02 eV", "in the second cell, the atoms of the sheet's lowest plane lie from 1.06 to 1.86 Å over the contact's top plane, and the barriers are means over places that differ by up to 0.01 eV", "a bond in the sheet has changed by over 10%, so the barriers only say where the free sheet's edges would lie"]}, "run_times": ["starting structure from the learned potential PET-MAD, 2 runs (52 to 58 atoms): 66 to 78 s each on 16 vCPUs (AMD EPYC).", "r²SCAN+rVV10 relaxation in our DFT code, 2 runs (52 to 58 atoms): 120 to 166 s each on 16 vCPUs (AMD EPYC).", "r²SCAN+rVV10 single point in our DFT code, 2 runs (52 to 58 atoms): 91 to 113 s each on 16 vCPUs (AMD EPYC).", "r²SCAN+rVV10 single points on the whole and its two parts in our DFT code, 2 runs (52 to 58 atoms): 155 to 235 s each on 16 vCPUs (AMD EPYC)."]}